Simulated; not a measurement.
{"series": "Exchange of Me in AlMe2Z with HF, in the gas", "what_changes": "the ligand Z, which stays", "about": "These values are gathered from the members' own records, and the series may have further members that aren't given here. A pair of members is compared in the methods that have both. The methods disagree on it if two put it in opposite orders, each by more than any stated margin, and it's otherwise too close to tell if one is within that margin. Signs are counted likewise. A percentage is null where the mean size is within the margin. Agreement between methods doesn't show that they're right.", "quantities": [{"quantity": "the reaction's enthalpy at 298 K, in kJ/mol", "methods_and_checks": ["Single points, in Gaussian bases, on PBE0-D3(BJ) structures, with shared vibrational and spin–orbit terms. CCSD(T) is in a triple-zeta basis, with MP2's correction to quadruple zeta. A member may never have been made. The check that follows covers only the members that are marked as within it. On 30 measured exchange enthalpies (nearly all the mean, per ligand, of replacing all of a centre's halides, methyls or hydrides with HF or water), ωB97M-V is off by a mean of 5 kJ/mol (11%), and passes the marks that were set beforehand."], "members": [{"member": "AlHMe2 (Z = H)", "note": "It's within the check.", "ωB97M-V": -191.8, "PBE0-D3(BJ)": -184.3, "r²SCAN-D4": -196.8, "ωB97M(2)": -193.1, "CCSD(T)": -195.2}, {"member": "AlMe3 (Z = Me)", "note": "It's within the check.", "ωB97M-V": -195.6, "PBE0-D3(BJ)": -188.4, "r²SCAN-D4": -201.0, "ωB97M(2)": -196.8, "CCSD(T)": -198.4}, {"member": "AlMe2Cl (Z = Cl)", "note": "It's within the check.", "ωB97M-V": -179.6, "PBE0-D3(BJ)": -172.2, "r²SCAN-D4": -185.7, "ωB97M(2)": -181.0, "CCSD(T)": -184.1}, {"member": "AlMe2(OiPr) (Z = OiPr, isopropoxo)", "note": "It's within the check.", "ωB97M-V": -188.8, "PBE0-D3(BJ)": -182.0, "r²SCAN-D4": -194.7, "ωB97M(2)": -189.3, "CCSD(T)": -191.7}], "agreement": {"margin": 4.0, "all methods": {"on_each_member's_sign": {"agree": 4, "disagree": 0}, "on_each_pair's_order": {"agree": 4, "disagree": 0, "too_close_to_tell": 2}}, "PBE0-D3(BJ) against ωB97M-V": {"on_each_member's_sign": {"agree": 4, "disagree": 0}, "on_each_pair's_order": {"agree": 4, "disagree": 0, "too_close_to_tell": 2}, "mean_difference": 7.23, "mean_absolute_difference_as_percent_of_the_mean_size": 3.8, "mean_absolute_difference_in_changes_between_members_as_percent_of_their_mean_size": 4.5}, "r²SCAN-D4 against ωB97M-V": {"on_each_member's_sign": {"agree": 4, "disagree": 0}, "on_each_pair's_order": {"agree": 4, "disagree": 0, "too_close_to_tell": 2}, "mean_difference": -5.6, "mean_absolute_difference_as_percent_of_the_mean_size": 3.0, "mean_absolute_difference_in_changes_between_members_as_percent_of_their_mean_size": 7.5}, "ωB97M(2) against ωB97M-V": {"on_each_member's_sign": {"agree": 4, "disagree": 0}, "on_each_pair's_order": {"agree": 4, "disagree": 0, "too_close_to_tell": 2}, "mean_difference": -1.1, "mean_absolute_difference_as_percent_of_the_mean_size": 0.6, "mean_absolute_difference_in_changes_between_members_as_percent_of_their_mean_size": 5.5}, "CCSD(T) against ωB97M-V": {"on_each_member's_sign": {"agree": 4, "disagree": 0}, "on_each_pair's_order": {"agree": 4, "disagree": 0, "too_close_to_tell": 2}, "mean_difference": -3.4, "mean_absolute_difference_as_percent_of_the_mean_size": 1.8, "mean_absolute_difference_in_changes_between_members_as_percent_of_their_mean_size": 11.0}}}, {"quantity": "the saddle point's enthalpy over the separate reactants at 298 K, in kJ/mol", "methods_and_checks": ["Single points, in Gaussian bases, on PBE0-D3(BJ) structures, with shared vibrational and spin–orbit terms. CCSD(T) is in a triple-zeta basis, with MP2's correction to quadruple zeta. A member may never have been made. The check that follows covers only the members that are marked as within it. A check on 9 measured activation energies (of β-hydride elimination from alkyls of B, Al and Ga, and of the decay of SiH4, Si2H6 and GeH4) missed its marks, as only 5 gave a saddle in PBE0. With ωB97M-V added for such saddles, 9 of the same cases give one, and ωB97M-V is off by a mean of 10 kJ/mol (6.3%), and most on Si2H6, whose saddle lies under its products. Its changes between like molecules are 83% off, and too few are clear for a verdict. Any complex of the two reactants isn't calculated here. Where a Lewis acid meets a base such as NH3 or H2O, the barrier from their complex can be higher by 100 kJ/mol or more."], "members": [{"member": "AlHMe2 (Z = H)", "note": "The saddle lies below the separate reactants, which first bind to each other.", "ωB97M-V": -26.3, "PBE0-D3(BJ)": -31.1, "r²SCAN-D4": -40.6, "ωB97M(2)": -21.5, "CCSD(T)": -21.0}, {"member": "AlMe3 (Z = Me)", "note": "The saddle lies below the separate reactants, which first bind to each other.", "ωB97M-V": -27.7, "PBE0-D3(BJ)": -31.7, "r²SCAN-D4": -40.9, "ωB97M(2)": -22.8, "CCSD(T)": -22.0}, {"member": "AlMe2Cl (Z = Cl)", "note": "The saddle lies below the separate reactants, which first bind to each other.", "ωB97M-V": -22.3, "PBE0-D3(BJ)": -27.0, "r²SCAN-D4": -37.3, "ωB97M(2)": -17.1, "CCSD(T)": -16.9}, {"member": "AlMe2(OiPr) (Z = OiPr, isopropoxo)", "note": "The saddle lies below the separate reactants, which first bind to each other.", "ωB97M-V": -20.2, "PBE0-D3(BJ)": -24.7, "r²SCAN-D4": -33.9, "ωB97M(2)": -14.6, "CCSD(T)": -14.5}], "agreement": {"margin": 4.0, "all methods": {"on_each_member's_sign": {"agree": 4, "disagree": 0}, "on_each_pair's_order": {"agree": 2, "disagree": 0, "too_close_to_tell": 4}}, "PBE0-D3(BJ) against ωB97M-V": {"on_each_member's_sign": {"agree": 4, "disagree": 0}, "on_each_pair's_order": {"agree": 3, "disagree": 0, "too_close_to_tell": 3}, "mean_difference": -4.5, "mean_absolute_difference_as_percent_of_the_mean_size": 18.7, "mean_absolute_difference_in_changes_between_members_as_percent_of_their_mean_size": 9.8}, "r²SCAN-D4 against ωB97M-V": {"on_each_member's_sign": {"agree": 4, "disagree": 0}, "on_each_pair's_order": {"agree": 2, "disagree": 0, "too_close_to_tell": 4}, "mean_difference": -14.0, "mean_absolute_difference_as_percent_of_the_mean_size": 58.2, "mean_absolute_difference_in_changes_between_members_as_percent_of_their_mean_size": 22.6}, "ωB97M(2) against ωB97M-V": {"on_each_member's_sign": {"agree": 4, "disagree": 0}, "on_each_pair's_order": {"agree": 3, "disagree": 0, "too_close_to_tell": 3}, "mean_difference": 5.12, "mean_absolute_difference_as_percent_of_the_mean_size": 21.2, "mean_absolute_difference_in_changes_between_members_as_percent_of_their_mean_size": 10.2}, "CCSD(T) against ωB97M-V": {"on_each_member's_sign": {"agree": 4, "disagree": 0}, "on_each_pair's_order": {"agree": 3, "disagree": 0, "too_close_to_tell": 3}, "mean_difference": 5.53, "mean_absolute_difference_as_percent_of_the_mean_size": 22.9, "mean_absolute_difference_in_changes_between_members_as_percent_of_their_mean_size": 5.7}}}]}